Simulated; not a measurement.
{"formula": "Ba5(BO3)3(CN)", "space_group": "C222_1", "property": "relaxed structure and formation energy", "method": {"name": "r²SCAN", "program": "dft", "known_error": "On oxides and halides in our tests, it missed measured formation enthalpies by 0.07 eV per atom and volumes by 1% on average. Its competing phases and elements may have used one too. Put on one zero, their energies agreed within 0.13 meV per atom in nine of ten, but about one magnetic run in fifty ended in another state."}, "notes": ["A learned potential took the relaxation's first steps, and DFT finished it. No distortion of lower symmetry was looked for, except any that an order of spins or orbitals brings, so the crystal may be unstable against one.", "The hull is built from a list of measured and predicted phases of these elements, in the same method. Most of those were relaxed by a learned potential and then loosely by DFT, which in a few left the potential's cell as it was.", "A label such as Ba1 counts that element's sites, in the structure's order.", "Our list of phases has no other structure of this formula, so none was compared.", "The gap in r²SCAN is typically 20 to 30% too narrow, by our tests."], "values": {"formation_energy_eV_per_atom": -2.707, "energy_above_hull_meV_per_atom": 20, "cohesive_energy_eV_per_atom": 6.22, "band_gap_eV": 3.85, "gap_is_direct": true, "least_direct_gap_eV": 3.85, "density_g_per_cm3": 4.77, "volume_Å3_per_atom": 16.29, "magnetic_order": "none", "dimensions_of_bonding": 3, "is_polar": false, "nearest_neighbours_Å": {"C–N": 1.17, "B–O": 1.38, "Ba–O": 2.56}, "neighbours": {"Ba1": "7 O at 2.65 to 2.90 Å and 2 N at 3.27 Å", "Ba2": "8 O at 2.75 to 2.96 Å [2 more O at 3.54 Å]", "Ba3": "8 O at 2.62 to 3.05 Å and 1 C at 3.52 Å", "Ba4": "6 O (5 at 2.56 to 2.78 and 1 at 3.13 Å), 1 C at 2.91 Å and 2 N at 3.19 and 3.20 Å", "B1 and B2": "3 O at 1.38 to 1.39 Å", "C": "1 N at 1.17 Å and 3 Ba (2 at 2.91 and 1 at 3.52 Å)", "O1 and O5": "1 B at 1.39 Å and 5 Ba at 2.65 to 3.13 Å", "O2 and O3": "1 B at 1.38 Å and 3 Ba at 2.56 to 2.75 Å", "O4": "1 B at 1.39 Å and 4 Ba (2 at 2.78, 1 at 2.89 and 1 at 2.90 Å)", "N": "1 C at 1.17 Å and 6 Ba (2 at 3.19, 2 at 3.20 and 2 at 3.27 Å)"}, "shortest_distances_of_other_pairs_Å": {"Ba–B": 3.07, "Ba–Ba": 3.93}, "lowest_mixture_of_other_formulas": [{"formula": "Ba3(BO3)2", "space_group": "C2/c", "share_of_atoms": 0.868, "formation_energy_eV_per_atom": -3.026, "structure_is_from": "our own calculations"}, {"formula": "BaCN2", "space_group": "I4/mcm", "share_of_atoms": 0.105, "formation_energy_eV_per_atom": -0.941, "structure_is_from": "our own calculations"}, {"formula": "C", "share_of_atoms": 0.026}], "energy_above_that_mixture_meV_per_atom": 20}, "structure": {"cell": {"a": 10.475, "b": 14.746, "c": 8.013}, "sites": [["Ba", "4a", 0.2412, 0, 0], ["Ba", "4b", 0, 0.3609, 0.25], ["Ba", "4b", 0, 0.6449, 0.25], ["Ba", "8c", 0.1361, 0.1282, 0.434], ["B", "4a", 0.6268, 0, 0], ["B", "8c", 0.1948, 0.2102, 0.0306], ["C", "4b", 0, 0.8835, 0.25], ["O", "4a", 0.494, 0, 0], ["O", "8c", 0.1209, 0.1484, 0.117], ["O", "8c", 0.1448, 0.2941, 0.9912], ["O", "8c", 0.1799, 0.3119, 0.488], ["O", "8c", 0.1909, 0.4984, 0.1511], ["N", "4b", 0, 0.9629, 0.25]], "relaxed_in": "r²SCAN", "before_relaxation": {"source": "a calculated one from the Materials Project", "space_group": "C222_1", "cell": {"a": 10.585, "b": 15.005, "c": 8.095}, "sites": [["Ba", "4a", 0.241, 0, 0], ["Ba", "4b", 0, 0.3616, 0.25], ["Ba", "4b", 0, 0.6451, 0.25], ["Ba", "8c", 0.136, 0.1294, 0.4351], ["B", "4a", 0.6274, 0, 0], ["B", "8c", 0.1948, 0.2098, 0.0316], ["C", "4b", 0, 0.8842, 0.25], ["O", "4a", 0.4947, 0, 0], ["O", "8c", 0.1214, 0.1486, 0.1178], ["O", "8c", 0.145, 0.293, 0.9921], ["O", "8c", 0.18, 0.3121, 0.4893], ["O", "8c", 0.1915, 0.4992, 0.1508], ["N", "4b", 0, 0.963, 0.25]]}}, "notes_on_the_results": {"notes": ["Through its 7 O and 2 N, Ba1 shares faces with 8 Ba, edges with 2 Ba and 2 B, and corners with 4 Ba and 3 B. Through their 8 O, Ba2 and Ba3 each share faces with 5 Ba, edges with 2 Ba and 2 B, and corners with 6 Ba and 4 B. Through its 6 O and 2 N, Ba4 shares faces with 4 Ba, edges with 3 Ba and 2 B, and corners with 8 Ba and 2 B. Through its 3 O, B1 shares edges with 6 Ba, and corners with 3 Ba. Through its 3 O, B2 shares edges with 2 Ba, and corners with 6 Ba. That count leaves out C.", "The formation energy is relative to bcc Ba, α-rhombohedral B, graphite, O₂ molecules and N₂ molecules.", "The relaxed crystal is itself among the listed phases, one from the Materials Project, and the Materials Project or the COD lists a sample in its space group.", "No moments survive from a start with parallel spins.", "The band gap is direct, at the zone-boundary point k = (0, 1, 0). The conduction bands are as low at a point near k = (0.05, 1, 0.2), to within 0.01 eV. Here k is in the reciprocal axes of the conventional cell."]}, "run_times": {"relaxation_and_ground_state": ["The learned potential PET-MAD, first guess at the structure, which DFT may not use (38 atoms): 13 s on 4 vCPUs (Intel Xeon).", "r²SCAN single point, 2 runs (38 atoms): 25 s (72 k-points) and 46 s (3×3×3 k-mesh, spin-polarised) on 16 vCPUs.", "r²SCAN relaxation (38 atoms, 3×3×3 k-mesh, 5 steps): 25 s on 16 vCPUs (AMD EPYC).", "r²SCAN single point with band energies, 3 runs (38 atoms, 3×3×3 k-mesh): from 24 s (bands at 19 k-points) to 54 s (bands at 59 k-points) on 16 vCPUs (AMD EPYC), summing to 1.8 min.", "Together these used 56 vCPU-minutes."]}}